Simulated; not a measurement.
{"formula": "C17H12Cl2FeO", "space_group": "P-1", "property": "Bader charges", "method": {"name": "r²SCAN+rVV10, with Bader's analysis of the density", "program": "our DFT code", "known_error": "In our tests on over 100 crystals, our DFT code's and VASP's mean charges of an element differed by 0.01 e in the median, and by about 0.3 e at most, in perchlorates, where our DFT code's match a calculation with all the electrons."}, "notes": ["Sites are numbered by element in the order of the structure's list, and are given only where an element's atoms differ by 0.05 e or more.", "A Bader charge is not an oxidation state: in a salt it's usually smaller, and in an alloy it also counts how the atoms share the space.", "Our own script averages the atoms' charges, and gives any maximum of the density on a bond between two like atoms of a non-metal or metalloid to those atoms."], "caution": "The crystal's structure or ground state is in some doubt; see the notes after the results.", "structure": {"cell": {"a": 6.148, "b": 9.883, "c": 11.734, "alpha": 77.21, "beta": 76.58, "gamma": 78.95}, "sites": [["Fe", "2i", 0.1651, 0.2712, 0.2287], ["H", "2i", 0.0144, 0.4362, 0.4065], ["H", "2i", 0.0058, 0.1311, 0.8112], ["H", "2i", 0.0529, 0.8862, 0.5601], ["H", "2i", 0.1642, 0.4893, 0.7921], ["H", "2i", 0.176, 0.4731, 0.0197], ["H", "2i", 0.2533, 0.8185, 0.751], ["H", "2i", 0.2961, 0.6809, 0.2029], ["H", "2i", 0.394, 0.0397, 0.3619], ["H", "2i", 0.4592, 0.3527, 0.3421], ["H", "2i", 0.4733, 0.0644, 0.1245], ["H", "2i", 0.4571, 0.2491, 0.9892], ["H", "2i", 0.4389, 0.6256, 0.8976], ["C", "2i", 0.0121, 0.4749, 0.2112], ["C", "2i", 0.0307, 0.1099, 0.3487], ["C", "2i", 0.0382, 0.1601, 0.025], ["C", "2i", 0.0756, 0.8528, 0.7512], ["C", "2i", 0.0953, 0.1316, 0.1436], ["C", "2i", 0.1059, 0.4351, 0.3163], ["C", "2i", 0.1587, 0.172, 0.808], ["C", "2i", 0.192, 0.4561, 0.1118], ["C", "2i", 0.2111, 0.1876, 0.9137], ["C", "2i", 0.267, 0.0707, 0.3072], ["C", "2i", 0.3005, 0.2097, 0.6999], ["C", "2i", 0.3094, 0.0852, 0.1809], ["C", "2i", 0.3429, 0.3909, 0.2819], ["C", "2i", 0.3964, 0.4037, 0.1553], ["C", "2i", 0.4109, 0.2376, 0.909], ["C", "2i", 0.4483, 0.7225, 0.1995], ["C", "2i", 0.495, 0.266, 0.6956], ["O", "2i", 0.1589, 0.8371, 0.9829], ["Cl", "2i", 0.2367, 0.188, 0.5701], ["Cl", "2i", 0.3348, 0.6791, 0.4393]], "relaxed_in": "r²SCAN+rVV10", "starting_structure": "a measured one from the Crystallography Open Database"}, "values": {"mean_charges_e": {"Fe": 0.84, "H": 0.09, "C": -0.02, "O": -1.19, "Cl": -0.23}, "charges_of_unlike_sites_e": {"C1": -0.15, "C2": -0.14, "C3": 1.01, "C4": -0.14, "C5": -0.15, "C6": -0.15, "C7": 0.03, "C8": -0.15, "C9": -0.02, "C10": -0.14, "C11": 0.08, "C12": -0.15, "C13": -0.15, "C14": -0.16, "C15": -0.02, "C16": 0.03, "C17": 0.08}, "mean_basin_volumes_Å3": {"Fe": 10.2, "H": 6.1, "C": 10.1, "O": 17.5, "Cl": 29.4}}, "ground_state": {"method": "r²SCAN+rVV10", "program": "our DFT code", "energy_above_hull_meV_per_atom": 263, "magnetic_order": "none"}, "notes_on_the_results": {"notes": ["The remaining notes are on the crystal's structure and ground state.", "In our tests on crystals of molecules, so narrow a gap in r²SCAN+rVV10 was typically 40 to 50% narrower than HSE06's."]}, "run_times": {"this_property": ["Our DFT code, r²SCAN+rVV10 single point with Bader charges (66 atoms, 72 k-points): 92 s on 16 vCPUs (Intel Xeon)."]}}